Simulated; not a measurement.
{"formula": "C7H8AuBrN2", "space_group": "P-1", "property": "relaxed structure and formation energy", "method": {"name": "r²SCAN+rVV10", "program": "dft", "known_error": "On molecular and organic crystals with hydrogen in our tests, none with a Hubbard U, it put 14 formation energies 0.1 eV per atom below their measured enthalpies, and made volumes 5% too small, on average. Its competing phases and elements may have used any of our builds. Put on one zero, their energies agreed within 0.13 meV per atom in nine of ten, but about one magnetic run in fifty ended in another state."}, "notes": ["The values with spin–orbit coupling rest on a further run, with no atom moved. All the others leave it out.", "The hull is built from a list of measured and predicted phases of these elements, in the same method. Most of those were relaxed by a learned potential and then loosely by DFT, which in a few left the potential's cell as it was.", "In our tests the cohesive energies of 22 transition metals missed by 0.4 eV per atom on average, and a compound carries its elements' errors in proportion.", "The formation energy leaves out zero-point energy, which matters with so much hydrogen.", "The cohesive energy is relative to free atoms, and not to free molecules.", "An organic compound can lie far above the hull and still keep, since its bonds change only over high barriers.", "The groups are judged by their atoms' distances, and leave out bonds to metals.", "A label such as N1 counts that element's sites, in the structure's order.", "The formation energy is relative to N₂ molecules, H₂ molecules, fcc Au, graphite and solid Br₂.", "Our list of phases has no other structure of this formula, so none was compared.", "In a crystal of molecules, the gap in r²SCAN+rVV10 was typically 35 to 45% narrower than by G₀W₀ in our tests.", "With spin–orbit coupling a gap in r²SCAN+rVV10 is usually too narrow, so it needn't be nearer the real one than the gap without."], "structure": {"cell": {"a": 7.273, "b": 7.769, "c": 8.986, "alpha": 100.23, "beta": 104.01, "gamma": 115.12}, "sites": [["N", "2i", 0.0138, 0.125, 0.3716], ["N", "2i", 0.1824, 0.0268, 0.2426], ["H", "2i", 0.0888, 0.6672, 0.5742], ["H", "2i", 0.093, 0.1962, 0.9679], ["H", "2i", 0.1603, 0.8549, 0.4781], ["H", "2i", 0.1139, 0.3419, 0.5899], ["H", "2i", 0.282, 0.8769, 0.0947], ["H", "2i", 0.3108, 0.0682, 0.8029], ["H", "2i", 0.307, 0.5466, 0.9112], ["H", "2i", 0.457, 0.9932, 0.2984], ["Au", "2i", 0.4937, 0.325, 0.5657], ["C", "2i", 0.0335, 0.7566, 0.5153], ["C", "2i", 0.0346, 0.0836, 0.853], ["C", "2i", 0.1405, 0.0207, 0.7713], ["C", "2i", 0.2142, 0.1558, 0.3817], ["C", "2i", 0.3569, 0.0134, 0.1978], ["C", "2i", 0.4032, 0.6698, 0.877], ["C", "2i", 0.4883, 0.1878, 0.1579], ["Br", "2i", 0.1673, 0.5107, 0.2036]], "relaxed_in": "r²SCAN+rVV10", "before_relaxation": {"source": "a measured one from the Crystallography Open Database", "space_group": "P-1", "cell": {"a": 7.505, "b": 8.057, "c": 9.044, "alpha": 101.39, "beta": 102.75, "gamma": 117.48}, "sites": [["N", "2i", 0.0289, 0.1359, 0.3795], ["N", "2i", 0.1782, 0.0268, 0.2466], ["H", "2i", 0.0593, 0.6686, 0.5498], ["H", "2i", 0.1064, 0.177, 0.9521], ["H", "2i", 0.1112, 0.8286, 0.4601], ["H", "2i", 0.1307, 0.3526, 0.5904], ["H", "2i", 0.2627, 0.8892, 0.1018], ["H", "2i", 0.2781, 0.0466, 0.7992], ["H", "2i", 0.3143, 0.5848, 0.9071], ["H", "2i", 0.4221, 0.9892, 0.281], ["Au", "2i", 0.4985, 0.3249, 0.5718], ["C", "2i", 0.0056, 0.742, 0.5], ["C", "2i", 0.0376, 0.0764, 0.8484], ["C", "2i", 0.1307, 0.0062, 0.7652], ["C", "2i", 0.2199, 0.1588, 0.3873], ["C", "2i", 0.3404, 0.0037, 0.1975], ["C", "2i", 0.4061, 0.6928, 0.8794], ["C", "2i", 0.4797, 0.1729, 0.155], ["Br", "2i", 0.1698, 0.5039, 0.201]]}}, "values": {"formation_energy_eV_per_atom": 0.06, "energy_above_hull_meV_per_atom": 343, "cohesive_energy_eV_per_atom": 4.55, "band_gap_eV": 3.47, "gap_is_direct": false, "least_direct_gap_eV": 3.52, "density_g_per_cm3": 3.12, "volume_Å3_per_atom": 11.12, "magnetic_order": "none", "formation_energy_with_spin_orbit_eV_per_atom": 0.062, "band_gap_with_spin_orbit_eV": 3.3, "least_direct_gap_with_spin_orbit_eV": 3.36, "covalent_groups_of_non_metals_per_formula_unit": {"C7H8N2": 1}, "dimensions_of_bonding": 0, "is_polar": false, "nearest_neighbours_Å": {"H–C": 1.07, "C–C": 1.2, "N–C": 1.35, "Au–C": 1.98, "Au–Br": 2.43}, "neighbours": {"N1 and N2": "3 C at 1.35 to 1.46 Å", "H1, H2, H3, H4, H5, H6, H7 and H8": "1 C at 1.07 to 1.10 Å", "Au": "1 C at 1.98 Å and 1 Br at 2.43 Å (C–Au–Br 172°)", "C1": "3 H at 1.09 Å and 1 N at 1.45 Å", "C2 and C3": "1 H at 1.07 to 1.08 Å, 1 C at 1.36 Å and 1 N at 1.38 Å (C–C–N 106 to 107°)", "C4": "2 N at 1.35 and 1.36 Å (105° apart) and 1 Au at 1.98 Å", "C5": "2 H at 1.09 and 1.10 Å (107° apart), 1 C at 1.45 Å and 1 N at 1.46 Å (C–C–N 113°)", "C6": "1 H at 1.07 Å and 1 C at 1.20 Å", "C7": "2 C at 1.20 and 1.45 Å (179° apart)", "Br": "1 Au at 2.43 Å"}, "shortest_distances_of_other_pairs_Å": {"Au–Au": 3.13}, "lowest_mixture_of_other_formulas": [{"formula": "C", "share_of_atoms": 0.355}, {"formula": "NH4Br", "space_group": "P-43m", "share_of_atoms": 0.316, "formation_energy_eV_per_atom": -0.6, "structure_is_from": "the Materials Project"}, {"formula": "NH3", "space_group": "P2_13", "share_of_atoms": 0.21, "formation_energy_eV_per_atom": -0.365, "structure_is_from": "the Materials Project"}, {"formula": "CH4", "space_group": "I-43m", "share_of_atoms": 0.066, "formation_energy_eV_per_atom": -0.258, "structure_is_from": "the Materials Project"}, {"formula": "Au", "share_of_atoms": 0.053}], "energy_above_that_mixture_meV_per_atom": 343}, "measured": ["Measured at 100 K: a = 7.505 Å, b = 8.057 Å, c = 9.044 Å, α = 101.39°, β = 102.75° and γ = 117.48° (Johnson and Gimeno, Organometallics, 2017; COD 4087187). The relaxed volume is 4.8% smaller. In the measured cell, the relaxed fractional coordinates put every atom but H within 0.19 Å of its measured place, and every H within 0.31 Å. A measured place of H is often rough, above all where it was found with X-rays, which hardly see H and put it too near the atom that it is bonded to.", "Measured: volume 11.68 Å³/atom (100 K, diffraction)."], "notes_on_the_results": {"notes": ["DFT reaches this structure both by itself and after a learned potential has taken the relaxation's first steps. No distortion of lower symmetry was looked for, except any that an order of spins or orbitals brings, so the crystal may be unstable against one.", "The strongest bonds, judged by their lengths, form separate AuC₇N₂H₈Br groups, and the shortest contact between those is H–H at 2.28 Å. Between atoms other than H it is Au–Au at 3.13 Å.", "No moments survive from a start with parallel spins.", "The band gap is indirect, from Γ to the zone-boundary point k = (0, 0, 0.5). The least direct gap lies at a point near k = (0.03, 0.02, 0.3). Here k is in the reciprocal axes of the conventional cell."]}, "run_times": {"relaxation_and_ground_state": ["The learned potential PET-MAD, first guess at the structure, which DFT may not use (38 atoms): 27 s on 4 vCPUs (AMD EPYC).", "r²SCAN+rVV10 single point, 3 runs (38 atoms): from 7 s (18 k-points) to 11 s (3×3×3 k-mesh, spin-polarised) on 16 vCPUs (AMD EPYC), summing to 28 s.", "r²SCAN+rVV10 relaxation, 3 runs (38 atoms): from 18 s (100 k-points, 2 steps) to 38 s (3×3×3 k-mesh, 16 steps) on 16 vCPUs (AMD EPYC), summing to 77 s.", "r²SCAN+rVV10 single point with band energies, 3 runs (38 atoms, 36 k-points): from 9 s (bands at 15 k-points) to 18 s (bands at 92 k-points) on 16 vCPUs (AMD EPYC), summing to 38 s.", "r²SCAN+rVV10+SOC single point with band energies, 2 runs (38 atoms, 18 k-points): 19 s (bands at 14 k-points) and 22 s (with a search for the band edges over many further k-points) on 16 vCPUs (AMD EPYC).", "Together these used 51 vCPU-minutes."]}}